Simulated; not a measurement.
{"series": "A molecule breaks one of a surface atom's bonds (the etchant: HF; the proton's relay: H₂O; the surface: amorphous Si₃N₄ with 4.3 NH₂ and 4.3 NH per nm²; the site: 1; the atom's end groups at first: F; the kind of bond: one to the solid; the earlier steps' gas: HF)", "what_changes": "the number of earlier steps on that atom", "about": "These values are gathered from the members' own records, and the series may have further members that aren't given here. A pair of members is compared in the methods that have both. The methods disagree on it if two put it in opposite orders, each by more than any stated margin, and it's otherwise too close to tell if one is within that margin. Signs are counted likewise. A percentage is null where the mean size is within the margin. Agreement between methods doesn't show that they're right.", "quantities": [{"quantity": "the barrier from the lowest earlier minimum on the surface to the saddle, in eV"}, {"quantity": "the largest rise on the whole way from the reactants to the products, any desorption included, in eV", "methods_and_checks": ["Plane-wave PAW DFT on slabs in VASP 6.6.1, with no zero-point terms. A learned potential proposed the structures, r²SCAN+rVV10 converged them, and any other method is a single point on those. Where 17 saddles from the same search were set against experiments, mostly for small molecules on silicon and metals, r²SCAN+rVV10's energy from the gas was off by 0.38 eV on average (70% of their mean size), and too low in 16. Against seven measured activation energies of eliminations from silanes, halodisilanes and germanes in the gas, r²SCAN+rVV10 with zero-point terms was off by 0.18 eV on average (8%), and missed our mark on the changes between like reactions (0.28 eV off, or about 100% of their mean size). On those molecules ωB97M-V (7%) and CCSD(T) (5%) met our marks. The highest step of one atom's removal didn't predict the measured activation energies of eight whole etches of Si and SiO₂, and missed our mark. Three of those, all by halogens or their atoms, had a stage for which no path to a stable product was found, and the other five were off by 0.8 eV on average (about 80%). These checks, and any counts of repeated searches, are from calculations in our DFT code, another code. The quickest 26 of 28 steps that were searched afresh in both codes had the same sort of outcome, though in one a search found only a part of the path. Their r²SCAN+rVV10 barriers and other energies differed by a mean 0.018 eV (under 2%), and by at most 0.05 eV but for two reaction energies (0.13 and 0.28 eV), whose searches probably found different products. The other 2 weren't compared. RPBE has no dispersion term, so can put a state that dispersion binds, as it does a large adsorbed molecule, far too high. The methods' agreement is therefore also counted without it."]}, {"quantity": "the saddle's energy from the gas, in eV"}, {"quantity": "the adsorption energy, in eV", "methods_and_checks": ["Plane-wave PAW DFT on slabs in VASP 6.6.1, with no zero-point terms. A learned potential proposed the structures, r²SCAN+rVV10 converged them, and any other method is a single point on those. Where 17 saddles from the same search were set against experiments, mostly for small molecules on silicon and metals, r²SCAN+rVV10's energy from the gas was off by 0.38 eV on average (70% of their mean size), and too low in 16. Against seven measured activation energies of eliminations from silanes, halodisilanes and germanes in the gas, r²SCAN+rVV10 with zero-point terms was off by 0.18 eV on average (8%), and missed our mark on the changes between like reactions (0.28 eV off, or about 100% of their mean size). On those molecules ωB97M-V (7%) and CCSD(T) (5%) met our marks. The highest step of one atom's removal didn't predict the measured activation energies of eight whole etches of Si and SiO₂, and missed our mark. Three of those, all by halogens or their atoms, had a stage for which no path to a stable product was found, and the other five were off by 0.8 eV on average (about 80%). These checks, and any counts of repeated searches, are from calculations in our DFT code, another code. The quickest 26 of 28 steps that were searched afresh in both codes had the same sort of outcome, though in one a search found only a part of the path. Their r²SCAN+rVV10 barriers and other energies differed by a mean 0.018 eV (under 2%), and by at most 0.05 eV but for two reaction energies (0.13 and 0.28 eV), whose searches probably found different products. The other 2 weren't compared. RPBE has no dispersion term, so can put a state that dispersion binds, as it does a large adsorbed molecule, far too high. The methods' agreement is therefore also counted without it."], "agreement": {"margin": 0.03, "all methods but RPBE": {"on_each_pair's_order": {"agree": 0, "disagree": 0, "too_close_to_tell": 1}}, "all methods": {"on_each_pair's_order": {"agree": 0, "disagree": 0, "too_close_to_tell": 1}}, "HSE06-D3(BJ) against r²SCAN+rVV10": {"on_each_pair's_order": {"agree": 0, "disagree": 0, "too_close_to_tell": 1}, "mean_difference": 0.15, "mean_absolute_difference_as_percent_of_the_mean_size": 10.3}, "rev-vdW-DF2 against r²SCAN+rVV10": {"on_each_pair's_order": {"agree": 0, "disagree": 0, "too_close_to_tell": 1}, "mean_difference": 0.105, "mean_absolute_difference_as_percent_of_the_mean_size": 7.2}, "RPBE against r²SCAN+rVV10": {"on_each_pair's_order": {"agree": 0, "disagree": 0, "too_close_to_tell": 1}, "mean_difference": 0.845, "mean_absolute_difference_as_percent_of_the_mean_size": 58.1}}}, {"quantity": "the reaction energy, in eV", "methods_and_checks": ["Plane-wave PAW DFT on slabs in VASP 6.6.1, with no zero-point terms. A learned potential proposed the structures, r²SCAN+rVV10 converged them, and any other method is a single point on those. Where 17 saddles from the same search were set against experiments, mostly for small molecules on silicon and metals, r²SCAN+rVV10's energy from the gas was off by 0.38 eV on average (70% of their mean size), and too low in 16. Against seven measured activation energies of eliminations from silanes, halodisilanes and germanes in the gas, r²SCAN+rVV10 with zero-point terms was off by 0.18 eV on average (8%), and missed our mark on the changes between like reactions (0.28 eV off, or about 100% of their mean size). On those molecules ωB97M-V (7%) and CCSD(T) (5%) met our marks. The highest step of one atom's removal didn't predict the measured activation energies of eight whole etches of Si and SiO₂, and missed our mark. Three of those, all by halogens or their atoms, had a stage for which no path to a stable product was found, and the other five were off by 0.8 eV on average (about 80%). These checks, and any counts of repeated searches, are from calculations in our DFT code, another code. The quickest 26 of 28 steps that were searched afresh in both codes had the same sort of outcome, though in one a search found only a part of the path. Their r²SCAN+rVV10 barriers and other energies differed by a mean 0.018 eV (under 2%), and by at most 0.05 eV but for two reaction energies (0.13 and 0.28 eV), whose searches probably found different products. The other 2 weren't compared. RPBE has no dispersion term, so can put a state that dispersion binds, as it does a large adsorbed molecule, far too high. The methods' agreement is therefore also counted without it."], "agreement": {"margin": 0.03, "all methods but RPBE": {"on_each_pair's_order": {"agree": 1, "disagree": 0}}, "all methods": {"on_each_pair's_order": {"agree": 1, "disagree": 0}}, "HSE06-D3(BJ) against r²SCAN+rVV10": {"on_each_pair's_order": {"agree": 1, "disagree": 0}, "mean_difference": 0.14, "mean_absolute_difference_as_percent_of_the_mean_size": 17.2}, "rev-vdW-DF2 against r²SCAN+rVV10": {"on_each_pair's_order": {"agree": 1, "disagree": 0}, "mean_difference": 0.095, "mean_absolute_difference_as_percent_of_the_mean_size": 11.7}, "RPBE against r²SCAN+rVV10": {"on_each_pair's_order": {"agree": 1, "disagree": 0}, "mean_difference": -0.065, "mean_absolute_difference_as_percent_of_the_mean_size": 38.7}}}]}